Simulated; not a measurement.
{"title": "Ca dissolved in Ni₃Si", "series": ["Ca in silicides, on a metal's site", "Ca in silicides, on a non-metal's site", "Guests in Ni₃Si, on the Ni site", "Guests in Ni₃Si, on the Si site"], "method": "Plane-wave PAW DFT in our DFT code, in a neutral periodic cell of the ideal crystal, of fixed size, at 0 K, with no zero-point energy or spin–orbit coupling. The learned potential PET-MAD-S 1.6 proposed starting structures, and gives none of the values. r²SCAN relaxed them with quicker settings: a 2×2×2 k-mesh, a smearing of 0.2 eV, coarser grids, larger cores for a host's late metals, and plane waves that fade out around 390 eV. r²SCAN's energies are single points at those structures, on a 7×7×7 mesh (interpolated from a coarser one) with that cutoff at 510 eV and a search for lower electronic and magnetic states, and are extrapolated from a smearing of 0.1 eV to none. PBEsol, RPBE and optB86b-vdW gave single points on the coarse mesh, with spin only where r²SCAN has moments and with those structures stretched to each one's own lattice, and take r²SCAN's correction for the mesh.", "definitions": "A solution energy is that of putting one guest atom in the crystal, and is positive where that costs energy. The guest comes from face-centred cubic Ca. A removed host atom goes to a reservoir at either of two limits. Each is where the host meets that pure element (face-centred cubic Ni; diamond-cubic Si) or, if that comes first, where the other element's vacancies cost nothing. Each method has its own limits, which are named as in r²SCAN. These are outer bounds, which ignore antisites, the host's other compounds and any that the guest would form. A relaxation volume is by how much the defect would swell a free crystal, from the cell's pressure. The strain energy is roughly what that swelling would take off the solution energy, and hasn't been taken off. A route's highest saddle includes the making of any vacancy, and so is its activation energy in equilibrium, along its easiest direction. Routes and sites that aren't listed aren't compared, and may be lower.", "known_errors": "These solution energies haven't been checked against measurements. In compounds, activation energies were on average 51% off the measured ones, and 9 of 10 were too high. That misses our mark for the values. In tests, a final mesh 1.6 times as dense moved 9 solution energies by 0.03 eV on average (0.9% of their size, and 0.06 eV at most). Cells of twice the size moved 15 solution energies by 0.05 eV on average (1.4% of their size, and 0.19 eV at most). VASP in our DFT code's place moved 9 solution energies by 0.01 eV on average (0.3% of their size, and 0.03 eV at most).", "doubts": ["Some of these results are doubtful; see the notes after them."], "host": {"name": "Ni₃Si", "structure": "Cu₃Au type", "space_group": "Pm-3m (221)", "r²SCAN lattice constants, Å": [3.464, 3.464, 3.464], "r²SCAN bulk modulus, GPa": 240, "supercell": "108 sites, at least 10.39 Å from their images", "formation energy, eV per atom": {"r²SCAN": -0.43, "PBEsol": -0.53, "RPBE": -0.43, "optB86b-vdW": -0.45}, "r²SCAN mean Bader charges, e": {"Ni": -0.16, "Si": 0.47}, "r²SCAN chemical potentials, in eV from the pure elements'": {"Ni-rich": {"Ni": 0.0, "Si": -1.74}, "Si-rich": {"Ni": -0.58, "Si": 0.0}}}, "sites": {"on the Ni site": {"solution energy, eV": {"against pure Ni": {"r²SCAN": 3.28, "PBEsol": 3.09, "RPBE": 2.87, "optB86b-vdW": 2.66}, "Ni-rich": {"r²SCAN": 3.28, "PBEsol": 3.09, "RPBE": 2.87, "optB86b-vdW": 2.66}, "Si-rich": {"r²SCAN": 2.7, "PBEsol": 2.39, "RPBE": 2.3, "optB86b-vdW": 2.06}}, "agreement": "r²SCAN, PBEsol, RPBE and optB86b-vdW put its value against pure Ni from 2.66 to 3.28 eV, a spread of 19% of r²SCAN's value.", "in r²SCAN": {"guest's nearest atoms' distances, Å": {"Ni": [2.57, 2.57, 2.57, 2.57, 2.57, 2.57, 2.57, 2.57], "Si": [2.7, 2.7, 2.7, 2.7]}, "guest's Bader charge, e": 1.11, "guest's Bader volume, Å³": 9.7, "guest's moment, μB": 0.0, "relaxation volume, Å³": 15.3, "those distances in the perfect crystal, Å": {"Si": [2.45, 2.45, 2.45, 2.45], "Ni": [2.45, 2.45, 2.45, 2.45, 2.45, 2.45, 2.45, 2.45]}, "guest's distance from the site, Å": 0.0, "largest move of a host atom, Å": 0.25, "strain energy of the fixed cell, eV": 0.16, "atoms around the guest (x y z from it, Å)": "Ni 0.00 1.79 1.84; Ni 0.00 -1.79 1.84; Ni -1.79 0.00 -1.84; Ni 0.00 1.79 -1.84; Ni 0.00 -1.79 -1.84; Ni 1.79 0.00 -1.84; Ni 1.79 0.00 1.85; Ni -1.79 0.00 1.85; Si 1.91 1.91 0.00; Si 1.91 -1.91 0.00; Si -1.91 1.91 0.00; Si -1.91 -1.91 0.00; Ni 0.00 3.36 0.00; Ni 0.00 -3.36 0.00; Ni -3.36 0.00 0.00; Ni 3.36 0.00 0.00; Ni 0.00 0.00 -3.49; Ni 0.00 0.00 3.49"}}, "on the Si site": {"solution energy, eV": {"against pure Si": {"r²SCAN": 3.37, "PBEsol": 3.45, "RPBE": 3.1, "optB86b-vdW": 2.86}, "Ni-rich": {"r²SCAN": 1.63, "PBEsol": 1.33, "RPBE": 1.39, "optB86b-vdW": 1.05}, "Si-rich": {"r²SCAN": 3.37, "PBEsol": 3.45, "RPBE": 3.1, "optB86b-vdW": 2.86}}, "agreement": "r²SCAN, PBEsol, RPBE and optB86b-vdW put its value against pure Si from 2.86 to 3.45 eV, a spread of 18% of r²SCAN's value.", "in r²SCAN": {"guest's nearest atoms' distances, Å": {"Ni": [2.59, 2.59, 2.59, 2.59, 2.59, 2.59, 2.59, 2.59, 2.59, 2.59, 2.59, 2.59]}, "guest's Bader charge, e": 1.12, "guest's Bader volume, Å³": 9.9, "guest's moment, μB": -0.01, "relaxation volume, Å³": 11.5, "those distances in the perfect crystal, Å": {"Ni": [2.45, 2.45, 2.45, 2.45, 2.45, 2.45, 2.45, 2.45, 2.45, 2.45, 2.45, 2.45]}, "guest's distance from the site, Å": 0.0, "largest move of a host atom, Å": 0.14, "strain energy of the fixed cell, eV": 0.09, "atoms around the guest (x y z from it, Å)": "Ni 0.00 -1.83 1.83; Ni 1.83 0.00 1.83; Ni 0.00 1.83 -1.83; Ni 0.00 -1.83 -1.83; Ni -1.83 0.00 1.83; Ni 1.83 0.00 -1.83; Ni 1.83 -1.83 0.00; Ni -1.83 -1.83 0.00; Ni -1.83 0.00 -1.83; Ni 0.00 1.83 1.83; Ni -1.83 1.83 0.00; Ni 1.83 1.83 0.00; Si 0.00 0.00 -3.41; Si 3.41 0.00 0.00; Si 0.00 3.41 0.00; Si -3.41 0.00 0.00; Si 0.00 -3.41 0.00; Si 0.00 0.00 3.42"}}}, "compared": {"Ni-rich": {"lowest of these sites": {"r²SCAN": "Si site", "PBEsol": "Si site", "RPBE": "Si site", "optB86b-vdW": "Si site"}, "each route's highest saddle over the guest on its lowest site, eV": {"by Ni vacancies": {"r²SCAN": 3.9, "PBEsol": 4.13, "RPBE": 3.47, "optB86b-vdW": 3.76}}}, "Si-rich": {"lowest of these sites": {"r²SCAN": "Ni site", "PBEsol": "Ni site", "RPBE": "Ni site", "optB86b-vdW": "Ni site"}, "each route's highest saddle over the guest on its lowest site, or in a pair with a vacancy where that lies lower, eV": {"by Ni vacancies": {"r²SCAN": 2.19, "PBEsol": 2.01, "RPBE": 1.77, "optB86b-vdW": 1.83}}, "such a pair's depth under the lowest site, with its vacancy paid for and with no clusters, eV": {"on Ni sites": {"r²SCAN": 0.52, "PBEsol": 0.35, "RPBE": 0.34, "optB86b-vdW": 0.29}}}}, "notes_on_the_results": {"doubts": ["The route by Ni vacancies has doubts, which its own record lists."]}, "run_times": ["r²SCAN relaxation of the perfect supercell, in our DFT code (108 atoms): 38 s on 16 vCPUs (AMD EPYC).", "r²SCAN single points at the full cutoff, on the fine mesh with a search for lower electronic states, and on the coarse mesh, in our DFT code, 3 runs (108 atoms): 44 to 80 s each on one H100.", "single points in PBEsol, RPBE, optB86b-vdW, in our DFT code, 3 runs (108 atoms): 12 to 28 s each on one H100.", "relaxations of a reference crystal or molecule in each functional, in our DFT code, 8 runs (1 to 8 atoms): 6 to 20 s each on 8 vCPUs (AMD EPYC).", "a search for single sites' forms with the learned potential PET-MAD-S 1.6, which only proposes structures, 2 runs (108 atoms): 85 to 92 s each on 4 vCPUs (AMD EPYC).", "r²SCAN relaxations of one site, in our DFT code, 2 runs (108 atoms): 49 to 67 s each on 8 vCPUs (AMD EPYC 9755)."]}